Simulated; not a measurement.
{"formula": "Ta3Nb6Rh", "space_group": "P2_1/m", "property": "plasma frequency and Fermi velocity", "method": {"name": "r²SCAN", "program": "The DFT code and BoltzTraP2 26.3.1", "known_error": "In our tests on 28 metals, its plasma frequencies missed the measured ones by 13% in the median and were mostly too high, most of all in the magnets Fe and FeSn, at 1.7 and 2.6 times the measured."}, "notes": ["BoltzTraP2 interpolated the bands from 9430 irreducible k-points. The sums over the Fermi surface are at 300 K, without spin–orbit coupling. The plasma frequency is Drude's, unscreened. All electrons are taken to have one mean free path λ, which isn't calculated. Correlations that make electrons heavier are left out."], "structure": {"cell": {"a": 8.043, "b": 4.655, "c": 9.736, "beta": 105.72}, "sites": [["Ta", "2e", 0.0502, 0.25, 0.4005], ["Ta", "2e", 0.2498, 0.25, 0.0045], ["Ta", "2e", 0.8508, 0.25, 0.7993], ["Nb", "2e", 0.1514, 0.25, 0.6959], ["Nb", "2e", 0.3542, 0.25, 0.3072], ["Nb", "2e", 0.55, 0.25, 0.8979], ["Nb", "2e", 0.6475, 0.25, 0.1991], ["Nb", "2e", 0.7439, 0.25, 0.4996], ["Nb", "2e", 0.9509, 0.25, 0.1036], ["Rh", "2e", 0.451, 0.25, 0.6009]], "relaxed_in": "r²SCAN", "starting_structure": "a calculated one from the Alexandria database"}, "values": {"plasma_frequency_eV": 4.36, "rms_fermi_velocity_1e5_m_per_s": 3.83, "resistivity_times_mean_free_path_1e-16_ohm_m2": 10.7, "lowest_plasma_frequency_eV": 4.14, "highest_plasma_frequency_eV": 4.69, "resistivity_times_mean_free_path_along_best_axis_1e-16_ohm_m2": 9.63, "resistivity_times_mean_free_path_along_worst_axis_1e-16_ohm_m2": 12.5}, "ground_state": {"method": "r²SCAN", "program": "dft", "energy_above_hull_meV_per_atom": 37, "magnetic_order": "none"}, "notes_on_the_results": {"notes": ["The plasma frequency is 4.69 eV at 10° from a, 4.24 along b and 4.14 at 10° from the normal to the ab plane, with a root mean square of 4.36. On their own k-mesh, these sums have 0.87 states per eV and atom at the Fermi level.", "The resistivity times λ is 9.63 × 10⁻¹⁶ Ω m² at 7° from a, 10.4 along b and 12.5 at 7° from the normal to the ab plane, with a harmonic mean of 10.7."]}, "run_times": {"this_property": ["r²SCAN single point with band energies, 29 runs (20 atoms, 140 k-points): from 38 s (bands at 63 k-points) to 3.0 min (bands at 674 k-points) on 16 vCPUs, summing to 48 min.", "BoltzTraP2, band interpolation and Boltzmann transport, 4 runs (20 atoms): from 4 s (15 bands, 63 irreducible k-points) to 10 s (16 bands, 1,216 irreducible k-points) on 4 vCPUs (Intel Xeon), summing to 25 s.", "BoltzTraP2, band interpolation and Boltzmann transport, 2 runs (20 atoms, 16 bands): 39 s (3,321 irreducible k-points) and 4.2 min (9,430 irreducible k-points) on 32 vCPUs.", "Together these used 15 vCPU-hours."]}}